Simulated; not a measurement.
{"formula": "Au2MnSn", "space_group": "P4/mmm", "property": "magnetic moments under pressure", "method": {"name": "r²SCAN, from cells of slightly less and more volume with the shape and atoms relaxed, at 0 K", "program": "dft", "known_error": "In our tests of r²SCAN on three strongly magnetic metals, the net moment's fall with pressure was within 12% of the measured one in two of them, but three times too small in YFe₂, and in 29 crystals whose d ln m/d ln V was 1 or more, another meta-GGA found no magnetic order in half, and typically differed by a factor of two in the rest."}, "notes": ["The values leave out spin–orbit coupling.", "The remaining notes are on the crystal's structure and ground state.", "r²SCAN can give a metal moments that are too large, or that the real one lacks, and can choose the wrong order."], "structure": {"cell": {"a": 3.501, "c": 6.159}, "sites": [["Au", "2g", 0, 0, 0.2256], ["Mn", "1c", 0.5, 0.5, 0], ["Sn", "1d", 0.5, 0.5, 0.5]], "relaxed_in": "r²SCAN", "starting_structure": "a calculated one from the Alexandria database"}, "values": {"log_moment_slope_with_log_volume": 0.24, "hydrostatic_bulk_modulus_GPa": 100}, "ground_state": {"method": "r²SCAN", "program": "dft", "energy_above_hull_meV_per_atom": 98, "magnetic_order": "ferromagnetic"}, "notes_on_the_results": {"notes": ["With 2% less and more volume (steps of 0.02 in ln V), and the shape and atoms relaxed, in the same magnetic order, the pressure changes by +2.11 and −1.90 GPa, which is a bulk modulus of 100 GPa. Each 1% of volume changes a by 0.31% and c by 0.38%.", "The integral of the spin density's size, which is 1.19 μB per atom, changes by −0.49% when squeezed and by +0.47% when stretched, so d ln m/d ln V is 0.24. The net moment changes by −0.014 and +0.010 μB per formula unit."]}, "run_times": {"this_property": ["r²SCAN relaxation in a fixed cell, 7 runs (4 atoms, 2,744 k-points, spin-polarised): from 14 s (1 step) to 33 s (3 steps) on 16 vCPUs (Intel Xeon), summing to 2.3 min."]}}